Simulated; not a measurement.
{"formula": "CaIrO4", "space_group": "P2_1", "property": "Mössbauer parameters", "of": {"nucleus": "193Ir"}, "method": {"name": "r²SCAN", "program": "our DFT code", "known_error": "In our tests its isomer shifts missed 7 measured ones by 0.12 mm/s on average, of a range of 2.5, but none was in an alloy."}, "notes": ["The parameters are for atoms at rest. They are calculated with harder PAW data than usual. Velocities are for the γ ray of 73 keV. The splitting has the sign of eQVzz, for the ground level's tabulated quadrupole moment Q of +751 mb (Stone, IAEA, INDC(NDS)-0833, 2021).", "The hyperfine field rests on the calculated magnetic order, leaves out its orbital and dipolar parts, which can be as large, and isn't given as a value. It has hardly been tested at this nucleus, and may be several times off.", "The isomer shift is against Ir metal, from the density at the nucleus by a straight line that is fitted to the measured shifts of 7 sites. So few sites make the known error itself unsure, and five of them are complex ions, which we calculated in salts of our own choice. We have compared this nucleus's splitting with measurement in only one oxide, where they agreed.", "Spin–orbit coupling is left out, which can move the gradients at and beside Ir. In our tests it moved some heavy elements' by next to nothing, and Bi's in Bi₂Se₃ by over half.", "The gradients are those of the magnetic state, whose order, uneven filling of the orbitals or slight distortion can give a site a gradient or an asymmetry that the structure's symmetry forbids.", "In our repeats, our DFT code's and VASP's largest splittings of this nucleus differed by over a quarter in 8 of 34 crystals.", "The gradient at Ir depends on how its open d shell is filled, which spin–orbit coupling, left out here, can change. In our tests on four salts of Fe with nearly degenerate d orbitals, the splittings were mostly 1.6 to 3 times too large.", "The remaining notes are on the crystal's structure and ground state.", "Without a U, r²SCAN can turn an insulating oxide or halide with moments into a metal.", "The magnetic orders were compared without spin–orbit coupling, which is strong on Ir, and can change which is lowest.", "r²SCAN can give a metal moments that are too large, or that the real one lacks, and can choose the wrong order."], "caution": "The crystal's structure or ground state is in some doubt; see the notes after the results.", "values": {"sites": {"Ir": {"isomer_shift_mm_per_s": 0.58, "contact_hyperfine_field_T": null}}}, "structure": {"cell": {"a": 5.324, "b": 4.898, "c": 5.753, "beta": 101.96}, "sites": [["Ca", "2a", 0.2466, 0, 0.0677], ["Ir", "2a", 0.2475, 0.5602, 0.5005], ["O", "2a", 0.0219, 0.87, 0.382], ["O", "2a", 0.1437, 0.4235, 0.191], ["O", "2a", 0.3536, 0.7079, 0.8014], ["O", "2a", 0.4805, 0.2564, 0.616]], "relaxed_in": "r²SCAN", "starting_structure": "a calculated one from the Alexandria database"}, "ground_state": {"method": "r²SCAN", "program": "our DFT code", "energy_above_hull_meV_per_atom": 55, "magnetic_order": "antiferromagnetic"}, "notes_on_the_results": {"notes": ["At Ir the calculation gives a contact hyperfine field of size 83.4 T.", "By Löwdin's projections, Ir's d orbitals hold 6.59 electrons, and dxy + dx²−y² − (dxz + dyz)/2 − dz² is +0.01, with z along the axis of Vzz. These counts move charge from anions to cations, so they compare only between sites with like neighbours, and to about 0.03 electron. A positive imbalance makes Vzz more positive, but uneven p orbitals, which aren't counted, often outweigh it.", "The remaining notes are on the crystal's structure and ground state.", "The crystal's relaxation began in space group P2_1/c with 12 atoms in the primitive cell, and didn't keep that symmetry.", "The pattern of the opposed spins is in doubt, since the order that was lowest in rougher runs seems to lack a change of structure by which the ground state gained.", "Spin–orbit coupling takes the ground state's density of states at the Fermi level from 0.14 to 0.09 per eV per atom."]}, "run_times": {"this_property": ["Our DFT code, r²SCAN single point with electric field gradients (24 atoms, 630 k-points, spin-polarised, 800 eV cutoff): 24 min on 32 vCPUs (AMD EPYC).", "Our DFT code, r²SCAN single point with electric field gradients (24 atoms, 280 k-points, spin-polarised, 800 eV cutoff): 12 min on 16 vCPUs (AMD EPYC).", "Our DFT code, r²SCAN single point (24 atoms, 280 k-points, spin-polarised): 3.0 min on 16 vCPUs (AMD EPYC).", "Together these used 17 vCPU-hours."]}}